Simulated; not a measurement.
{"formula": "Ca2Ni3PdSb4", "space_group": "P-4m2", "property": "optical response and colour of a metal", "method": {"name": "r²SCAN", "program": "dft", "known_error": "In our tests on 21 metals, its reflectance near 633 nm missed the measured one by 4 percentage points in the median, but by 19 to 28 in copper, TiN and AuAl₂, and in an earlier test by 38 in VN."}, "notes": ["The spectrum is that of independent particles, without local fields or spin–orbit coupling. The free electrons' damping isn't calculated, but taken as 0.1 eV. The transitions between bands are smeared by 0.1 eV, and their lifetimes, which would smooth peaks and dips, are left out.", "A reflectance is a flat surface's at normal incidence, and the colour is that of its mirror reflection in daylight. They and ε are means over polarisations. The film is free-standing and has that mean ε, and the sunlight is AM1.5G. The sphere is far smaller than the wavelength, and a value for a range is a mean over photon energy. The dip is the lowest clear local minimum from 390 to 750 nm, and its place is only rough.", "The lowest plasmon is taken as the first energy at which ε₁ rises through zero with an ε₂ under 2, or under 5 if that zero is sharp. The strongest peak of energy loss can lie far higher. Over 8 eV ε₁ often grazes zero, so the plasmon can be many eV wide, and another zero could have counted. Its energy hasn't been tested against measurement."], "structure": {"cell": {"a": 4.464, "c": 10.219}, "sites": [["Ca", "2g", 0, 0.5, 0.2417], ["Ni", "1a", 0, 0, 0], ["Ni", "2g", 0, 0.5, 0.6212], ["Pd", "1b", 0.5, 0.5, 0], ["Sb", "1c", 0.5, 0.5, 0.5], ["Sb", "1d", 0, 0, 0.5], ["Sb", "2g", 0, 0.5, 0.8639]], "relaxed_in": "r²SCAN", "starting_structure": "a calculated one from the Alexandria database"}, "values": {"unscreened_plasma_energy_of_free_electrons_eV": 4.14, "least_unscreened_plasma_energy_over_polarisations_eV": 3.52, "polarisation_of_plasmon_and_onset": "across c", "lowest_plasmon_eV": 14.6, "interband_onset_eV": null, "reflectance_percent": {"450 nm": 37, "550 nm": 39, "633 nm": 51, "650 nm": 53}, "permittivity_at_633_nm": {"ε1": -3.7, "ε2": 9.0}, "dip_in_reflectance": {"wavelength_nm": 490, "reflectance_percent": 33}, "interband_ε2": {"0.5 eV": 65, "0.75 eV": 41, "1 eV": 28, "1.25 eV": 20, "1.5 eV": 13, "2 eV": 8.6, "3 eV": 9.3, "5 eV": 7.8}, "plasmonic_quality_−ε1/ε2_at_633_nm": 0.4, "colour_CIELAB": {"L*": 70, "a*": 10, "b*": 6, "C*": 11}, "sunlight_absorbed_by_an_opaque_piece_percent": 42, "daylight_through_a_10_nm_film_percent": 47, "width_of_hyperbolic_range_eV": 0.0, "absorption_of_a_small_sphere_in_water_um2_per_um3": {"400 to 700 nm": 24, "700 to 1350 nm": 7.3}, "mean_interband_ε2_from_800_to_2500_nm": 31}, "ground_state": {"method": "r²SCAN", "program": "dft", "energy_above_hull_meV_per_atom": 36, "magnetic_order": "none"}, "notes_on_the_results": {"notes": ["The free electrons' plasma energy is 4.14 eV (4.4 across c and 3.5 along c). The plasmon is given for light polarised across c, where the crystal conducts best. That polarisation's ε₁ first rises through zero at 2.27 eV, but with an ε₂ of 8.8 that is too damped to count as a plasmon. The lowest zero that is sharp, or has little loss, is the plasmon at 14.60 eV.", "Up to 8 eV, the mean ε₂ of the transitions between bands has a local peak of 11 at 4.0 eV. For light polarised across c, the ε₂ of the transitions between bands is already over 1 at 0.3 eV, the lowest energy that is looked at, so no onset is given. A clear window, in which it stays under 1 just above the plasmon, is looked for only where the plasmon lies under 5 eV.", "At 633 nm, depending on the polarisation, it reflects 50% across c and 54% along c, a contrast of 4 points.", "Between 0.5 and 5 eV, a small sphere of it in water absorbs with its most prominent peak at 2.20 eV, where its cross-section for each volume is 28 μm² per μm³ and ε is −1.7 + 5.9i for the polarisation that absorbs most. By 5 eV that cross-section has risen further, to 60. The sphere's plasmon needs ε₁ near −3.5 and a small ε₂.", "From 4.79 eV to 6.37 eV, ε₁ is negative for one polarisation and positive for another, and that is the widest of several such stretches. But to count as hyperbolic it has to be larger in size than ε₂ in both, and no such range is 0.05 eV wide. Within that stretch it comes nearest at 5.34 eV, where ε is −1.6 + 7.0i across c and 1.3 + 5.4i along c."]}, "run_times": {"this_property": ["r²SCAN single point with independent-particle optics (10 atoms, 294 k-points, 147-point k-mesh for the optics, 167 bands, k·p interpolation between the k-points): 2.0 min on 4 vCPUs (AMD EPYC)."]}}